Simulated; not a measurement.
{"formula": "BiGaWO6", "space_group": "P-31c", "property": "orbital make-up of the electronic states", "method": {"name": "r²SCAN, with Löwdin's projections of the states", "program": "our DFT code", "known_error": "In our tests on 61 crystals, our DFT code and VASP agreed within 0.05 eV on a centre and 1 point on a share nine times in ten, but another choice of orbitals often changes a share by 10 to 60% of itself, and typically moves a centre by 0.1 eV, or by 0.3 for an early metal's d and 0.7 for a metal's p."}, "notes": ["Our DFT code projects the states on free atoms' orbitals, made orthogonal by Löwdin's method, and our own script averages over energy, so counts and shares are approximate.", "A shell's centre is the mean energy of the middle 80% of its filled states, over all its element's atoms, and its marks are the means around their 10% and 90% points. Its count includes its share of the bonds, so a formally empty shell has one too.", "What a shell has below the lowest energy that is counted, as in the 2s bands of N, O and F, is left out, so its count can be short.", "Energies are from the valence-band top, and states are counted down to −12 eV, or −17 for Bi 6s and Ga 4s. A shell may have gaps between its marks, so its centre is a mean and needn't be a level. Weight in a distant band can pull a mark far out, and the centre too.", "The shares of the highest filled and the lowest empty state are means over any states that are degenerate with them. Those within 0.3 eV can differ, since a flatter band nearby can outweigh that state.", "The rest of the states lies in shells that aren't named, such as most elements' outer s, or in no orbital, as between the atoms. Most metals' empty p shells aren't projected on, so their neighbours' counts and shares take in part of that weight.", "These states are calculated without spin–orbit coupling, which would split Bi 6p and W 5d.", "The remaining notes are on the crystal's structure and ground state.", "The gap in r²SCAN is typically 20 to 30% too narrow, by our tests.", "With spin–orbit coupling a gap in r²SCAN is usually too narrow, so it needn't be nearer the real one than the gap without."], "values": {"filled_shells": {"Bi 6s": {"electrons_per_atom": 1.8, "centre_eV": -8.64, "lower_mark_eV": -10.2, "upper_mark_eV": -1.2}, "Bi 6p": {"electrons_per_atom": 1.1, "centre_eV": -4.55, "lower_mark_eV": -6.4, "upper_mark_eV": -2.4}, "Ga 4s": {"electrons_per_atom": 0.5, "centre_eV": -6.49, "lower_mark_eV": -7.3, "upper_mark_eV": -3.5}, "Ga 4p": {"electrons_per_atom": 0.7, "centre_eV": -4.75, "lower_mark_eV": -6.3, "upper_mark_eV": -2.4}, "W 5d": {"electrons_per_atom": 3.0, "centre_eV": -5.14, "lower_mark_eV": -6.7, "upper_mark_eV": -2.8}, "O 2p": {"electrons_per_atom": 4.9, "centre_eV": -3.36, "lower_mark_eV": -6.2, "upper_mark_eV": -1.5}}, "shares_within_0.3_eV_of_the_valence_band_top_percent": {"O 2p": 77, "Bi 6s": 17, "Ga 4p": 1, "Bi 6p": 1, "W 5d": 1, "the rest": 3}, "shares_within_0.3_eV_of_the_conduction_band_bottom_percent": {"W 5d": 61, "Bi 6p": 15, "O 2p": 14, "Ga 4s": 5, "Ga 4p": 1, "the rest": 4}, "shares_of_the_highest_filled_state_percent": {"O 2p": 79, "Bi 6s": 17, "Ga 4p": 1, "the rest": 3}, "shares_of_the_lowest_empty_state_percent": {"W 5d": 63, "Bi 6p": 19, "O 2p": 9, "Ga 4s": 5, "Ga 4p": 1, "the rest": 3}}, "structure": {"cell": {"a": 5.157, "c": 9.907}, "sites": [["Bi", "2b", 0, 0, 0], ["Ga", "2c", "1/3", "2/3", 0.25], ["W", "2d", "2/3", "1/3", 0.25], ["O", "12i", 0.0078, 0.3763, 0.642]], "relaxed_in": "r²SCAN", "starting_structure": "a calculated one from the Alexandria database"}, "ground_state": {"method": "r²SCAN", "program": "our DFT code", "energy_above_hull_meV_per_atom": 57, "magnetic_order": "none"}, "run_times": {"this_property": ["Our DFT code, r²SCAN single point with density of states (18 atoms, 108 k-points, 1,014-point k-mesh for the density of states): 20 s on 16 vCPUs (AMD EPYC)."]}}